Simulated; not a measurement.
{"formula": "K2SeO4", "space_group": "Pnma", "property": "phonon spectrum", "method": {"name": "harmonic phonons by finite displacements in r²SCAN", "program": "Our DFT code for the forces and phonopy 4.13 for the interpolation, with our own scripts for the force constants and sums", "known_error": "In our tests of r²SCAN, 11 of 136 crystals with a measured structure had an imaginary mode, and in 7 crystals whose lowest mode was at 20i to 73i cm⁻¹, VASP's lay within 9 cm⁻¹ of it."}, "notes": ["The force constants are from frozen waves at 8 distinct wavevectors, on a superlattice that is at least 11 Å across.", "The LO–TO splitting is from Born charges and ε∞ found by perturbation theory in our DFT code with r²SCAN.", "The optical frequencies at Γ are without the shift of the longitudinal modes.", "The zone's boundary is listed only where a wave doubles the cell.", "The dispersion's lines are in the reciprocal axes of the conventional cell, and run from Γ up to the wave that doubles the primitive cell. A point with * is interpolated, which is least sure for the lowest branches, and can make a real mode imaginary. At ζ = 0 the longitudinal modes have their shift for that direction. A mode with * that lies below the lowest calculated one may be the interpolation's own error.", "A negative frequency is an imaginary one.", "Wavevectors q are in the reciprocal axes of the conventional cell.", "The remaining notes are on the crystal's structure and ground state.", "The gap in r²SCAN is typically 20 to 30% too narrow, by our tests."], "caution": "Some of these results are doubtful; see the notes after them.", "values": {"has_imaginary_modes": true, "most_imaginary_frequency_cm-1": -22, "most_imaginary_at": "q = (1/2, 0, 0)", "highest_frequency_cm-1": 928, "optical_frequencies_at_gamma_cm-1": [-22, 33, 36, 43, 48, 55, 61, 64, 71, 74, 77, 81, 84, 85, 89, 90, 92, 93, 97, 98, 99, 103, 104, 105, 106, 109, 110, 113, 120, 122, 130, 133, 141, 141, 141, 142, 143, 146, 147, 156, 157, 158, 159, 171, 175, 322, 323, 323, 326, 331, 332, 335, 335, 393, 396, 396, 401, 406, 407, 407, 410, 415, 417, 423, 435, 841, 842, 842, 843, 854, 861, 864, 865, 865, 866, 868, 884, 893, 897, 901, 904], "highest_longitudinal_frequency_at_gamma_cm-1": 928, "frequencies_at_zone_boundary_cm-1": {"q = (1/2, 0, 0)": [-22, -22, 44, 44, 48, 48, 56, 56, 67, 67, 71, 71, 77, 77, 77, 77, 88, 88, 90, 90, 92, 92, 100, 100, 102, 102, 109, 109, 112, 112, 116, 116, 127, 127, 135, 135, 141, 141, 145, 145, 146, 146, 158, 158, 164, 164, 180, 180, 324, 324, 327, 327, 329, 329, 335, 335, 397, 397, 400, 400, 400, 400, 406, 406, 427, 427, 434, 434, 842, 842, 844, 844, 856, 856, 865, 865, 866, 866, 877, 877, 902, 902, 919, 919], "q = (0, 0, 1/2)": [-14, -14, 34, 34, 51, 51, 58, 58, 60, 60, 63, 63, 68, 68, 70, 70, 84, 84, 95, 95, 100, 100, 101, 101, 102, 102, 105, 105, 108, 108, 112, 112, 125, 125, 137, 137, 143, 143, 146, 146, 153, 153, 154, 154, 168, 168, 181, 181, 323, 323, 324, 324, 333, 333, 334, 334, 396, 396, 404, 404, 409, 409, 409, 409, 417, 417, 431, 431, 842, 842, 843, 843, 860, 860, 864, 864, 867, 867, 888, 888, 898, 898, 905, 905], "q = (0, 1/2, 1/2)": [12, 12, 48, 48, 55, 55, 61, 61, 62, 62, 72, 72, 78, 78, 86, 86, 90, 90, 95, 95, 97, 97, 101, 101, 102, 102, 108, 108, 117, 117, 120, 120, 123, 123, 136, 136, 138, 138, 148, 148, 154, 154, 154, 154, 158, 158, 177, 177, 320, 320, 323, 323, 336, 336, 338, 338, 392, 392, 406, 406, 414, 414, 416, 416, 418, 418, 422, 422, 841, 841, 843, 843, 856, 856, 860, 860, 876, 876, 889, 889, 894, 894, 910, 910], "q = (1/2, 0, 1/2)": [26, 26, 49, 49, 50, 50, 56, 56, 56, 56, 67, 67, 76, 76, 76, 76, 87, 87, 95, 95, 95, 95, 100, 100, 101, 101, 110, 110, 112, 112, 116, 116, 129, 129, 137, 137, 138, 138, 145, 145, 149, 149, 157, 157, 170, 170, 170, 170, 326, 326, 328, 328, 328, 328, 335, 335, 399, 399, 399, 399, 400, 400, 406, 406, 428, 428, 431, 431, 842, 842, 844, 844, 861, 861, 865, 865, 866, 866, 874, 874, 904, 904, 915, 915], "q = (0, 1/2, 0)": [28, 28, 34, 34, 61, 61, 68, 68, 71, 71, 73, 73, 80, 80, 81, 81, 87, 87, 87, 87, 98, 98, 101, 101, 101, 101, 112, 112, 115, 115, 116, 116, 123, 123, 130, 130, 150, 150, 151, 151, 152, 152, 157, 157, 157, 157, 171, 171, 319, 319, 324, 324, 333, 333, 339, 339, 393, 393, 406, 406, 414, 414, 415, 415, 419, 419, 422, 422, 842, 842, 843, 843, 857, 857, 860, 860, 877, 877, 887, 887, 896, 896, 909, 909], "q = (1/2, 1/2, 1/2)": [49, 49, 49, 49, 65, 65, 65, 65, 75, 75, 75, 75, 82, 82, 82, 82, 92, 92, 92, 92, 98, 98, 98, 98, 108, 108, 108, 108, 120, 120, 120, 120, 125, 125, 125, 125, 139, 139, 139, 139, 158, 158, 158, 158, 165, 165, 165, 165, 325, 325, 325, 325, 336, 336, 336, 336, 398, 398, 398, 398, 404, 404, 404, 404, 427, 427, 427, 427, 842, 842, 842, 842, 858, 858, 858, 858, 882, 882, 882, 882, 904, 904, 904, 904], "q = (1/2, 1/2, 0)": [58, 58, 58, 58, 66, 66, 66, 66, 77, 77, 77, 77, 80, 80, 80, 80, 89, 89, 89, 89, 100, 100, 100, 100, 104, 104, 104, 104, 117, 117, 117, 117, 125, 125, 125, 125, 139, 139, 139, 139, 159, 159, 159, 159, 167, 167, 167, 167, 325, 325, 325, 325, 336, 336, 336, 336, 398, 398, 398, 398, 405, 405, 405, 405, 427, 427, 427, 427, 842, 842, 842, 842, 858, 858, 858, 858, 883, 883, 883, 883, 903, 903, 903, 903]}, "dispersion_cm-1": {"(ζ, 0, 0)": {"ζ = 0": [-22, 0, 0, 0, 33, 36, 43, 48, 55, 61, 64, 71, 74, 77, 81, 84, 85, 89, 90, 92, 93, 97, 98, 99, 103, 105, 105, 106, 109, 110, 113, 120, 122, 130, 133, 141, 141, 142, 142, 143, 146, 147, 156, 157, 159, 171, 175, 202, 322, 323, 323, 326, 331, 332, 335, 335, 393, 396, 396, 401, 407, 407, 410, 415, 417, 423, 435, 436, 841, 842, 843, 844, 854, 861, 864, 865, 865, 866, 868, 893, 897, 901, 904, 928], "ζ = 1/4*": [-28, 19, 25, 33, 42, 47, 48, 52, 59, 63, 65, 74, 74, 75, 78, 80, 87, 88, 92, 92, 93, 97, 97, 97, 103, 107, 107, 108, 110, 113, 115, 119, 121, 131, 134, 138, 139, 140, 141, 144, 147, 151, 151, 159, 160, 172, 173, 195, 322, 324, 325, 328, 329, 331, 333, 337, 394, 398, 398, 400, 401, 406, 408, 409, 421, 426, 434, 435, 842, 842, 843, 844, 855, 859, 865, 865, 865, 867, 869, 887, 900, 902, 908, 926], "ζ = 7/24*": [-28, 17, 29, 34, 44, 50, 52, 53, 59, 64, 66, 72, 74, 75, 76, 81, 87, 87, 92, 93, 93, 96, 97, 97, 103, 106, 107, 109, 111, 114, 115, 118, 122, 132, 133, 139, 139, 139, 141, 144, 147, 151, 152, 159, 160, 171, 174, 192, 323, 324, 325, 327, 330, 330, 333, 337, 395, 398, 398, 399, 400, 406, 407, 408, 422, 427, 434, 435, 842, 842, 844, 844, 855, 858, 865, 865, 865, 867, 870, 885, 901, 902, 910, 925], "ζ = 1/2": [-22, -22, 44, 44, 48, 48, 56, 56, 67, 67, 71, 71, 77, 77, 77, 77, 88, 88, 90, 90, 92, 92, 100, 100, 102, 102, 109, 109, 112, 112, 116, 116, 127, 127, 135, 135, 141, 141, 145, 145, 146, 146, 158, 158, 164, 164, 180, 180, 324, 324, 327, 327, 329, 329, 335, 335, 397, 397, 400, 400, 400, 400, 406, 406, 427, 427, 434, 434, 842, 842, 844, 844, 856, 856, 865, 865, 866, 866, 877, 877, 902, 902, 919, 919]}, "(0, ζ, 0)": {"ζ = 0": [-22, 0, 0, 0, 33, 36, 48, 50, 55, 61, 64, 71, 74, 77, 82, 84, 85, 89, 90, 92, 93, 97, 98, 99, 103, 104, 105, 109, 110, 113, 120, 122, 124, 130, 133, 141, 141, 142, 143, 146, 147, 156, 157, 158, 159, 171, 175, 182, 322, 323, 323, 326, 331, 332, 335, 335, 393, 396, 401, 406, 407, 407, 410, 415, 417, 423, 423, 435, 841, 842, 842, 843, 854, 861, 864, 865, 866, 868, 884, 893, 897, 901, 904, 911], "ζ = 1/4*": [-6, 23, 29, 38, 46, 56, 57, 57, 61, 65, 69, 75, 77, 79, 82, 84, 88, 89, 89, 89, 93, 95, 95, 100, 101, 108, 108, 108, 109, 111, 112, 119, 126, 129, 135, 136, 142, 145, 147, 147, 149, 156, 156, 158, 160, 170, 171, 173, 320, 322, 324, 328, 329, 333, 334, 340, 393, 394, 402, 407, 410, 412, 414, 415, 416, 420, 422, 430, 841, 842, 842, 843, 855, 859, 863, 864, 871, 872, 885, 890, 896, 900, 903, 911], "ζ = 1/2": [28, 28, 34, 34, 61, 61, 68, 68, 71, 71, 73, 73, 80, 80, 81, 81, 87, 87, 87, 87, 98, 98, 101, 101, 101, 101, 112, 112, 115, 115, 116, 116, 123, 123, 130, 130, 150, 150, 151, 151, 152, 152, 157, 157, 157, 157, 171, 171, 319, 319, 324, 324, 333, 333, 339, 339, 393, 393, 406, 406, 414, 414, 415, 415, 419, 419, 422, 422, 842, 842, 843, 843, 857, 857, 860, 860, 877, 877, 887, 887, 896, 896, 909, 909]}, "(0, 0, ζ)": {"ζ = 0": [-22, 0, 0, 0, 33, 36, 43, 48, 57, 61, 64, 71, 74, 77, 81, 84, 85, 89, 90, 93, 97, 97, 99, 103, 104, 105, 105, 109, 110, 111, 113, 120, 122, 130, 133, 141, 141, 142, 143, 146, 147, 149, 157, 158, 159, 171, 175, 190, 322, 323, 323, 326, 331, 332, 335, 335, 396, 396, 401, 406, 407, 407, 410, 412, 417, 422, 423, 435, 842, 842, 843, 843, 854, 864, 865, 865, 866, 868, 884, 893, 894, 901, 904, 905], "ζ = 1/4*": [-19, -7, 19, 32, 40, 42, 48, 51, 56, 60, 63, 68, 72, 72, 78, 79, 84, 89, 92, 94, 98, 98, 101, 103, 103, 104, 105, 105, 109, 110, 112, 116, 123, 129, 133, 140, 141, 144, 145, 147, 147, 150, 156, 157, 163, 171, 176, 188, 323, 323, 323, 325, 332, 333, 335, 335, 396, 396, 402, 406, 407, 408, 409, 411, 417, 419, 427, 434, 842, 842, 843, 843, 856, 864, 864, 864, 866, 867, 886, 891, 896, 900, 905, 905], "ζ = 1/2": [-14, -14, 34, 34, 51, 51, 58, 58, 60, 60, 63, 63, 68, 68, 70, 70, 84, 84, 95, 95, 100, 100, 101, 101, 102, 102, 105, 105, 108, 108, 112, 112, 125, 125, 137, 137, 143, 143, 146, 146, 153, 153, 154, 154, 168, 168, 181, 181, 323, 323, 324, 324, 333, 333, 334, 334, 396, 396, 404, 404, 409, 409, 409, 409, 417, 417, 431, 431, 842, 842, 843, 843, 860, 860, 864, 864, 867, 867, 888, 888, 898, 898, 905, 905]}}, "density_of_states": {"bin_width_cm-1": 50, "percent_of_modes": [5, 23, 20, 9, 0, 0, 10, 3, 11, 0, 0, 0, 0, 0, 0, 0, 5, 11, 3], "percent_imaginary": 0.2}, "mean_frequency_cm-1": null, "zero_point_energy_meV_per_atom": null, "vibrational_entropy_J_per_K_mol_atoms": null, "isochoric_heat_capacity_J_per_K_mol_atoms": null}, "structure": {"cell": {"a": 7.628, "b": 5.954, "c": 10.422}, "sites": [["K", "4c", 0.0043, 0.25, 0.2055], ["K", "4c", 0.3353, 0.25, 0.9183], ["Se", "4c", 0.2774, 0.25, 0.5795], ["O", "4c", 0.192, 0.25, 0.4336], ["O", "4c", 0.4922, 0.25, 0.5738], ["O", "8d", 0.2068, 0.024, 0.655]], "relaxed_in": "r²SCAN", "starting_structure": "a measured one from the Crystallography Open Database"}, "ground_state": {"method": "r²SCAN", "program": "our DFT code", "energy_above_hull_meV_per_atom": 0, "magnetic_order": "none"}, "notes_on_the_results": {"notes": ["There are imaginary modes at 3 of the 8 wavevectors that were calculated. The lowest calculated mode is 22i cm⁻¹ at q = (1/2, 0, 0). It has 74% of its kinetic energy on O and 21% on K. O moves furthest. So the crystal would probably distort at 0 K, unless zero-point motion prevents it. Heat can make such a structure stable, which harmonic phonons can't show.", "The sums over the modes don't count as values, since they need every mode to be real. With every imaginary mode, which is 0.2% of all, taken as a real one of the same size, the sums over the zone give a mean frequency of 315 cm⁻¹, a zero-point energy of 58.6 meV per atom, and at 298 K an entropy of 29.2 and a heat capacity of 19.7 J/(K·mol of atoms). The lowest gap in the spectrum runs from 202 to 319 cm⁻¹."]}, "run_times": {"this_property": ["Our DFT code, r²SCAN single point (28 atoms, 32 k-points): 22 s on 4 vCPUs (AMD EPYC).", "Our DFT code, r²SCAN single point, 109 runs: from 10 s (28 atoms, 32 k-points) to 34 s (56 atoms, 16 k-points) on 16 vCPUs, summing to 34 min.", "Our DFT code, r²SCAN DFPT permittivity and Born charges with their ground state (28 atoms, 24 k-points, further k-points of its own for the field's response): 22 s on 16 vCPUs (AMD EPYC).", "phonopy, phonon spectrum and thermal properties from given force constants (28 atoms): 6 s on 4 vCPUs (AMD EPYC).", "phonopy, phonon density of states from given force constants (28 atoms): 3 s on 4 vCPUs (AMD EPYC).", "phonopy, phonon dispersion from given force constants (28 atoms): 2 s on 4 vCPUs (AMD EPYC).", "Together these used 9.1 vCPU-hours."]}}